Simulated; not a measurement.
{"formula": "CaFeGaO4", "space_group": "Cmcm", "property": "surface energy and band edges", "of": {"face": "(1 1 0)", "termination": "half a plane of Ca, with 2 O at 1.29 Å beneath it as cut"}, "method": {"name": "r²SCAN+U (U = 2.5 eV on Fe) on a slab, with HSE06 for the band edges that are marked so", "program": "dft", "known_error": "Magnets with a gap are untested, and on ten faces of other crystals ionisation energies were on average 0.8 eV too low in r²SCAN and 0.4 eV off in HSE06, and up to 1.7 and 1.1 too low. No slab in those tests had a U."}, "notes": ["The slab was started in the crystal's magnetic order, and no other was tried at the face.", "The band edges are the crystal's own, and leave out the face's states in the gap.", "The moments are sizes, for each element's outermost atoms, however deep those lie. Each is within a sphere whose radius is about 0.4 of its atom's shortest bond, so a change in that bond at the face changes the value by that alone.", "The cut leaves half of one plane on each side, and a face that ends in a whole plane can have very different values.", "The cut breaks 16.9 Ca–O (2.34 Å) bonds per nm², for the two new faces together.", "With a U, the d or f electrons at a face may have several states, and no other was sought.", "The slab is bare and stoichiometric. A learned potential (PET-OMat) chose its cut and starting positions, from which r²SCAN+U relaxed it, with its middle held. A reconstruction may have been missed.", "The remaining notes are on the crystal's structure and ground state.", "In our tests on oxides, the gap in r²SCAN with a U missed measured ones by 0.5 eV on average, and was about as often too wide as too narrow.", "r²SCAN+U can choose the wrong magnetic order, or give one to a crystal that really has none."], "structure": {"cell": {"a": 6.106, "b": 9.284, "c": 6.403}, "sites": [["Ca", "4a", 0, 0, 0], ["Fe", "4c", 0, 0.353, 0.25], ["Ga", "4c", 0, 0.646, 0.25], ["O", "8f", 0, 0.2523, 0.5046], ["O", "8g", 0.2206, 0.5023, 0.25]], "relaxed_in": "r²SCAN+U (U = 2.5 eV on Fe)", "starting_structure": "a calculated one from the Alexandria database", "slab": {"atoms": 84, "thickness_A": 15.3, "surface_cell": {"a": 5.56, "b": 12.81, "gamma": 90.0}}}, "values": {"surface_energy_J_per_m2": 1.05, "ionisation_energy_eV": 4.21, "electron_affinity_eV": 1.18, "ionisation_energy_hse06_eV": 4.95, "electron_affinity_hse06_eV": 0.8, "gap_at_face_eV": 2.88, "filled_surface_states_above_valence_top_eV": 0.15, "tensile_surface_stress_averaged_over_directions_N_per_m": -0.5, "outer_atoms_move_out_from_slab_middle_A": {"Ca": -0.48}, "moment_within_spheres_of_topmost_atoms_μB": {"Fe": 3.73}, "their_moment_within_spheres_in_the_crystal_μB": {"Fe": 3.78}}, "ground_state": {"method": "r²SCAN+U", "program": "dft", "energy_above_hull_meV_per_atom": 73, "magnetic_order": "antiferromagnetic"}, "run_times": {"this_property": ["The learned potential PET-OMat, first guess at the structure, which DFT may not use (28 atoms): 15 s on 4 vCPUs (AMD EPYC).", "The learned potential PET-OMat, screening and relaxations of candidate slabs, 4 runs: from 67 s (at most 96 atoms, 1 face) to 9.5 min (at most 200 atoms, 7 faces) on 16 vCPUs, summing to 17 min.", "r²SCAN+U relaxation in a fixed cell, 6 runs (6 k-points, spin-polarised, cell with vacuum): from 66 s (84 atoms, 5 steps) to 2.3 min (112 atoms, 6 steps) on 16 vCPUs, summing to 10 min.", "r²SCAN+U single point, 12 runs (spin-polarised): from 13 s (28 atoms, 40 k-points) to 2.3 min (140 atoms, 8 k-points, cell with vacuum) on 16 vCPUs, summing to 10 min.", "r²SCAN+U single point with band energies, 4 runs (spin-polarised): from 11 s (28 atoms, 32 k-points, bands at 1 k-point) to 4.5 min (140 atoms, 8 k-points, bands at 14 k-points, cell with vacuum) on 16 vCPUs, summing to 11 min.", "r²SCAN+U single point with band energies (28 atoms, 18 k-points, bands at 1 k-point, spin-polarised): 42 s on 4 vCPUs (Intel Xeon).", "HSE06 single point with band energies (28 atoms, 18 k-points, bands at 2 k-points, spin-polarised): 46 s on 16 vCPUs (Intel Xeon).", "HSE06 single point, 3 runs (spin-polarised, cell with vacuum): from 1.9 min (84 atoms, 2 k-points) to 3.6 min (56 atoms, 6 k-points) on 16 vCPUs (AMD EPYC), summing to 7.7 min.", "Together these used 15 vCPU-hours.", "These runs were for 3 cuts of its faces together."]}}